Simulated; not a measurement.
{"formula": "MnAs", "space_group": "P6_3/mmc", "property": "relaxed structure and ground state", "method": {"name": "RPBE", "program": "dft", "in_general": "The crystal is relaxed with density functional theory in a plane-wave PAW code, using RPBE, a GGA functional, with spin. DFT starts from a learned potential's guess (PET-MAD or PET-OMat) where that lies near the starting structure, and from the starting structure too where the guess goes far. A few collinear magnetic orders are tried wherever a moment survives, and the relaxation keeps the starting symmetry unless such an order lowers it. All this is at 0 K, for perfectly ordered crystals, without zero-point energy, spin–orbit coupling, a Hubbard U or long-range dispersion forces.", "caveats": ["It is sometimes given in P6₃mc, a subgroup of this structure's P6₃/mmc."]}, "values": {"volume_Å3_per_atom": 17.0, "density_g_per_cm3": 6.34, "formation_energy_eV_per_atom": -0.22, "band_gap_eV": 0.0, "magnetic_order": "ferromagnetic", "net_spin_moment_μB_per_formula_unit": 3.19, "largest_atomic_spin_moment_μB": 3.22}, "structure": {"cell": {"a": 3.749, "c": 5.584}, "sites": [["Mn", "2a", 0, 0, 0], ["As", "2c", "1/3", "2/3", 0.25]], "relaxed_in": "RPBE", "starting_structure": "a measured one from the Crystallography Open Database", "before_relaxation": {"space_group": "P6_3/mmc", "cell": {"a": 3.71, "c": 5.691}, "sites": [["Mn", "2a", 0, 0, 0], ["As", "2c", "1/3", "2/3", 0.25]]}}, "measured": ["Measured at an unlisted temperature: a = 3.710 Å and c = 5.691 Å (Wyckoff, Crystal Structures, volume 1, 1963; COD 9008898). That cell is probably in the old kX units, and so may be 0.2% too short. The relaxed volume is 0.2% larger."], "notes_on_the_results": {"notes": ["Relaxed MnAs: space group P6_3/mmc, 4 atoms in the primitive cell, 17.00 Å³ per atom, 6.34 g/cm³", "Neighbours: Mn has 6 As at 2.58 Å and 2 Mn at 2.79 Å [MnAs₆ octahedron, angles 87 to 93°]. As has 6 Mn at 2.58 Å.", "Formation energy: −0.220 eV per atom, from α-Mn (space group I-43m, taken as ferrimagnetic, unlike the real metal) and grey As (space group R-3m).", "Magnetism: ferromagnetic, with a net moment of 3.19 μB per formula unit (μ₀M = 1.094 T). The moments within atomic spheres, whose radii are about 0.4 of each atom's shortest bond and so grow with it, are Mn 3.22, As −0.13 μB.", "This is the lowest state found from nine collinear starts. On the structure relaxed from parallel spins, rougher runs with fewer k-points give the states these energies in meV per Mn, by the share of Mn–Mn pairs that are opposed: parallel, 0; half at 2.79 Å, none at 3.75 Å and none at 6.49 Å, +27; none at 2.79 Å, 2/3 at 3.75 Å and 1/3 at 6.49 Å, +80; none at 2.79 Å, 2/3 at 3.75 Å and 2/3 at 6.49 Å, +81; all at 2.79 Å, none at 3.75 Å and none at 6.49 Å, +91. With each relaxed and with the full k-points, the best other state lies 15.5 meV per Mn higher. The best other state turns over less often than the simplest orders do, as with two layers up and two down, or unevenly, as with one spin in four. The lowest of those simplest orders lies at +62 meV per Mn with the full k-points. The list leaves out further states, from +100 up.", "Band gap (RPBE): none, so it is a metal. The density of states at the Fermi level, averaged over about 0.1 eV, is 0.57 per eV per atom. Its spin polarisation is 0%."]}, "run_times": {"this_calculation": ["The learned potential PET-OMat, first guess at the structure, which DFT may not use (4 atoms): 8 s on 4 vCPUs (Intel Xeon).", "RPBE single point, 12 runs (spin-polarised): from 5 s (4 atoms, 196 k-points) to 63 s (8 atoms, 1,800 k-points) on 4 vCPUs (AMD EPYC), summing to 3.0 min.", "RPBE single point, 3 runs (16 atoms, spin-polarised, light settings): from 6 s (252 k-points) to 17 s (288 k-points) on 16 vCPUs, summing to 38 s.", "RPBE relaxation, 3 runs (spin-polarised, 7 steps): from 15 s (4 atoms, 700 k-points) to 63 s (8 atoms, 400 k-points) on 4 vCPUs (AMD EPYC), summing to 1.7 min.", "RPBE relaxation, 3 runs (spin-polarised): from 12 s (8 atoms, 280 k-points, 6 steps) to 39 s (4 atoms, 4,332 k-points, 5 steps) on 16 vCPUs, summing to 64 s.", "RPBE single point with band energies (4 atoms, 3,600 k-points, bands at 252 k-points, spin-polarised): 41 s on 4 vCPUs (AMD EPYC).", "Together these used 49 vCPU-minutes."]}}